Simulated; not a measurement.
{"material": "AlN with Y on 33.3% of the cation sites, stress-free", "series": ["AlN with 16 X on cation sites, in a cell of 48 formula units, stress-free: the element X changes", "AlN with n Y on cation sites, in a cell of 48 formula units, stress-free: the number n changes"], "method": "Plane-wave PAW DFT in our DFT code, with static nuclei, in a neutral periodic cell of 48 formula units, Al32Y16N48. Structures were searched with the learned potential PET-MAD, which also proposed the steps, and relaxed on r²SCAN+rVV10's forces at the k-point (¼, ¼, ¼). Values in r²SCAN, PBEsol and LDA are each relaxed again in that functional, on its own lattice, and HSE06's are single points on the r²SCAN+rVV10 structures. Energies, gaps and charges are taken on four k-points that include Γ, after a search for lower electronic states, which also tries spin in the main method, and in the others if the gap is narrow. A gap is between the last filled and the first empty level there, a defect's included. The smooth cutoff is centred at 570 eV, or 510 eV in HSE06. The cell's size and c/a are free, and it keeps its hexagonal shape. The cations are in one fixed quasi-random arrangement. Coordinations are Hoppe's effective ones, with their weighted bond lengths. The dopants' and vacancies' sites aren't searched again in the reversed state, so it can differ in energy. Uniform reversal is a climbing elastic band on which the columns of atoms along c are held in step. The atoms are otherwise free. A barrier is its top over the starting state. That top wasn't tested for a second unstable direction, so a lower way may lie beside it. The polarisation is half the charge that a reversal moves along c, by Berry phases. Those phases, and the images' and the reversed state's energies, are at (¼, ¼, ¼). The steepest slope is the field along c at which the band's own path would run downhill throughout. Nothing is relaxed in a field, so it only estimates the intrinsic coercive field. Real films switch by nuclei and moving walls, at lower fields. The free path holds no atoms, and its barrier depends on the cell's size. It was searched with PET-MAD, on which its way between the saddles rests. The other methods have only the saddle that is highest in the main one.", "known_errors": ["The checks against measurements give mean differences, for r²SCAN+rVV10 unless another method is named. Our marks were set beforehand. A value's is in brackets, and changes between compositions or stresses have to be within 50% of their size, with 80% going the right way.", "The polarisation, against the remanent one of AlScN, AlBN, AlYN, AlGdN, GaScN and ZnMgO films: 7% off on 15 values (mark 10%); the changes are 37% off; 6 of 6 go the right way. This met our marks.", "The steepest slope of a uniform reversal's energy against its polarisation, in stress-free cells, against alloy films' coercive fields: 4.0 times as large on 9 values (mark 50%). This missed our marks. In clamped AlScN it's 6 times. Films switch by nuclei and moving walls.", "That slope's relative changes, against those of coercive fields: the changes are 39% off; 12 of 14 go the right way. This met our marks.", "Barriers have no measured values. Other dopants weren't checked, nor the effects of vacancies.", "VASP's r²SCAN+rVV10 differs by 1% on 6 barriers (of 228 meV per formula unit on average).", "In undoped crystals, on 24 barriers (of 409 meV per formula unit on average), the differences from the RPA are 3% for r²SCAN+rVV10, 4% for r²SCAN, 8% for PBEsol, 4% for LDA and 2% for HSE06.", "The free path is searched twice, the second time harder, and the lower sound one is kept. ", "Our DFT code warns that the Berry phases' mesh is coarse, but 2×2×4 k-points changed 7 polarisations by 0.2% at most.", "Another quasi-random arrangement of the dopants changed 12 uniform barriers by 4% on average, and 19 meV per formula unit at most."], "starting_state": {"r²SCAN+rVV10": {"a_A": 3.346, "c_A": 5.169, "c_over_a": 1.545, "mean_u": 0.393, "least_and_most_buckling_of_a_column_A": [0.24, 0.74], "volume_per_cation_site_A3": 25.06, "by_element": {"Al": {"coordination": 3.9, "bond_A": 1.922, "bader_charge_e": 2.48}, "Y": {"coordination": 4.1, "bond_A": 2.228, "bader_charge_e": 1.96}, "N": {"coordination": 3.4, "bond_A": 1.967, "bader_charge_e": -2.31}}}, "gap_eV": {"r²SCAN+rVV10": 3.16, "HSE06": 3.91}}, "uniform_reversal": {"by the layered hexagonal structure": {"motion": "Each buckled layer flattens, and buckles the other way.", "barrier_meV_per_formula_unit": {"r²SCAN+rVV10": 208.0, "r²SCAN": 214.2, "PBEsol": 166.6, "LDA": 168.5, "HSE06": 200.0}, "polarisation_uC_per_cm2": {"r²SCAN+rVV10": 105.6, "r²SCAN": 105.7, "PBEsol": 104.2, "LDA": 105.6}, "steepest_slope_as_a_field_there_and_back_MV_per_cm": {"r²SCAN+rVV10": [23.3, 25.3], "r²SCAN": [24.0, 26.2], "PBEsol": [19.3, 20.6], "LDA": [19.8, 21.2]}, "reversed_state's_energy_meV_per_formula_unit": {"r²SCAN+rVV10": 1.2, "r²SCAN": 1.3, "PBEsol": 1.2, "LDA": 1.1}, "r²SCAN+rVV10": {"anions'_mean_travel_against_the_cations_A": 1.104, "effective_charge_of_an_anion_over_that_travel_e": -2.99, "images": {"charge_switched_uC_per_cm2": [0.0, 6.2, 14.7, 28.2, 48.6, 76.7, 109.5, 139.7, 165.4, 184.6, 196.8, 205.1, 211.3], "energy_meV_per_formula_unit": [0.0, 9.6, 39.3, 86.1, 141.1, 188.4, 207.5, 190.1, 144.4, 87.9, 40.3, 10.7, 1.2], "largest_force_left_eV_per_A": 0.08}}, "top": {"r²SCAN+rVV10": {"a_A": 3.519, "c_A": 4.557, "c_over_a": 1.295, "mean_u": 0.5035, "least_and_most_buckling_of_a_column_A": [-0.04, 0.03], "volume_per_cation_site_A3": 24.44, "by_element": {"Al": {"coordination": 4.0, "bond_A": 1.962, "bader_charge_e": 2.49}, "Y": {"coordination": 4.7, "bond_A": 2.249, "bader_charge_e": 1.96}, "N": {"coordination": 3.8, "bond_A": 2.019, "bader_charge_e": -2.31}}}, "gap_eV": {"r²SCAN+rVV10": 1.86, "HSE06": 2.55}}}}, "lowest_free_path_found": {"search": "PET-MAD relaxed 10 paths, towards 1 reversed state. The one that was kept, by its r²SCAN+rVV10 top, began as the route by the layered hexagonal structure, taken by single columns. It has 14 high summits in PET-MAD, of which r²SCAN+rVV10 refined 1.", "barrier_meV_per_formula_unit": {"r²SCAN+rVV10": 27.7, "r²SCAN": 23.8, "PBEsol": 29.4, "LDA": 31.7, "HSE06": 22.8}, "PET-MAD": {"deepest_well_on_the_way_under_both_polar_states_meV_per_formula_unit": 11}, "r²SCAN+rVV10": {"barrier_eV_per_cell": 1.33, "barrier_over_the_lowest_uniform_one": 0.13, "columns_at_the_top": {"under a fifth of the way": 16, "on their way": 1, "over four fifths of the way": 7}}, "top": {"r²SCAN+rVV10": {"a_A": 3.348, "c_A": 5.248, "c_over_a": 1.568, "mean_u": 0.4611, "least_and_most_buckling_of_a_column_A": [-0.72, 0.77], "volume_per_cation_site_A3": 25.47, "by_element": {"Al": {"coordination": 3.9, "bond_A": 1.913, "bader_charge_e": 2.48}, "Y": {"coordination": 4.0, "bond_A": 2.233, "bader_charge_e": 1.97}, "N": {"coordination": 3.3, "bond_A": 1.959, "bader_charge_e": -2.31}}}, "gap_eV": {"r²SCAN+rVV10": 3.11, "HSE06": 3.83}}}, "changes": {"from": "AlN, stress-free", "the barrier to uniform reversal by the layered hexagonal structure, in meV per formula unit": {"r²SCAN+rVV10": -18.2, "r²SCAN": -20.6, "PBEsol": -27.9, "LDA": -25.6, "HSE06": -23.6, "methods_agree_on_the_sign": "yes"}, "the barrier on the lowest free path found, in meV per formula unit": {"r²SCAN+rVV10": -67.3, "r²SCAN": -67.6, "PBEsol": -63.1, "LDA": -64.3, "HSE06": -69.2, "methods_agree_on_the_sign": "yes"}, "the polarisation that reverses by the layered hexagonal structure, in μC/cm²": {"r²SCAN+rVV10": -29.4, "r²SCAN": -29.0, "PBEsol": -29.6, "LDA": -30.4, "methods_agree_on_the_sign": "yes"}}, "r²SCAN+rVV10_structure_at_the_top_by_the_layered_hexagonal_structure": {"cell_A": [[10.558, 0.0, 0.0], [0.0, 12.191, 0.0], [0.0, 0.0, 9.113]], "fractional_positions": {"Al": "0.9973 0.0229 0.9769; 0.1579 0.2475 0.9693; 0.9944 0.1613 0.2408; 0.9925 0.0099 0.4686; 0.1536 0.2480 0.4744; 0.9928 0.1696 0.7044; 0.1528 0.4101 0.7126; 0.9889 0.6737 0.2290; 0.1208 0.9181 0.2263; 0.9872 0.4993 0.4806; 0.9848 0.6702 0.7106; 0.1529 0.9267 0.7184; 0.3334 0.1712 0.2293; 0.5061 0.4105 0.2340; 0.5097 0.2466 0.4663; 0.3384 0.4902 0.9709; 0.5095 0.7374 0.9492; 0.5206 0.9226 0.2286; 0.5148 0.7513 0.4926; 0.5156 0.9062 0.7173; 0.8374 0.2482 0.9618; 0.6776 0.1581 0.2499; 0.6745 0.9955 0.4826; 0.8344 0.2458 0.4813; 0.6771 0.1617 0.6995; 0.8326 0.4123 0.7087; 0.6642 0.4986 0.9654; 0.8354 0.9237 0.2452; 0.6744 0.4981 0.4793; 0.8310 0.7538 0.4821; 0.6777 0.6649 0.7106; 0.8430 0.9244 0.7015", "Y": "0.1593 0.4073 0.2229; 0.9940 0.4953 0.9571; 0.1575 0.7619 0.9722; 0.1521 0.7560 0.4708; 0.3362 0.9943 0.9853; 0.5108 0.2492 0.9899; 0.3405 0.9975 0.4619; 0.3258 0.1696 0.7192; 0.5136 0.4123 0.7214; 0.3428 0.6711 0.2187; 0.3339 0.4871 0.4729; 0.3306 0.6684 0.7235; 0.6764 0.0024 0.9676; 0.8256 0.4063 0.2284; 0.8251 0.7636 0.9632; 0.6698 0.6690 0.2307", "N": "0.9797 0.0095 0.2377; 0.1584 0.2249 0.2366; 0.9946 0.1667 0.4794; 0.1392 0.4074 0.4793; 0.0021 0.0094 0.7123; 0.1402 0.2554 0.7132; 0.9971 0.1781 0.9703; 0.1788 0.4041 0.9646; 0.9908 0.5220 0.2349; 0.1403 0.7577 0.2227; 0.9752 0.6574 0.4911; 0.1448 0.9348 0.4398; 0.9946 0.4983 0.7096; 0.1382 0.7708 0.7203; 0.9907 0.6681 0.9557; 0.1416 0.9404 0.0096; 0.3830 0.0186 0.2250; 0.5096 0.2475 0.2420; 0.3318 0.1892 0.4658; 0.5237 0.4053 0.4701; 0.3233 0.9788 0.7223; 0.5226 0.2326 0.7135; 0.3146 0.1770 0.9855; 0.5051 0.4295 0.9788; 0.3484 0.4838 0.2193; 0.5070 0.7745 0.2300; 0.3512 0.6754 0.4757; 0.5268 0.9068 0.4990; 0.3145 0.4838 0.7279; 0.5228 0.7462 0.7166; 0.3495 0.6554 0.9707; 0.5106 0.8890 0.9520; 0.6760 0.9976 0.2438; 0.8359 0.2282 0.2426; 0.6707 0.1596 0.4719; 0.8316 0.4110 0.4841; 0.6798 0.0024 0.7095; 0.8321 0.2472 0.7042; 0.6926 0.1742 0.9810; 0.8104 0.4033 0.9570; 0.6508 0.4922 0.2364; 0.8490 0.7688 0.2421; 0.6723 0.6652 0.4839; 0.8388 0.9199 0.4832; 0.6906 0.5093 0.7108; 0.8297 0.7595 0.7078; 0.6564 0.6515 0.9603; 0.8600 0.9358 0.9686"}}, "run_times": ["one route's r²SCAN+rVV10 relaxations and elastic bands in our DFT code, with starts and steps from PET-MAD (96 atoms): 1,258 s on 4 vCPUs (AMD EPYC).", "a search for paths with PET-MAD, and its r²SCAN+rVV10 saddles in our DFT code, 2 runs (96 atoms): 2,521 to 3,720 s each on 16 vCPUs (AMD EPYC).", "r²SCAN+rVV10 single points in our DFT code, with a search for lower electronic states and Bader charges (96 atoms): 491 s on 16 vCPUs (Intel Xeon).", "the phases, bands and saddle relaxed again in r²SCAN, in our DFT code, with steps from PET-MAD (96 atoms): 662 s on 8 vCPUs (AMD EPYC).", "r²SCAN single points in our DFT code, with a search for lower electronic states (96 atoms): 187 s on 16 vCPUs (AMD EPYC).", "the phases, bands and saddle relaxed again in PBEsol, in our DFT code, with steps from PET-MAD (96 atoms): 524 s on 8 vCPUs (AMD EPYC).", "PBEsol single points in our DFT code, with a search for lower electronic states (96 atoms): 48 s on 16 vCPUs (AMD EPYC).", "the phases, bands and saddle relaxed again in LDA, in our DFT code, with steps from PET-MAD (96 atoms): 577 s on 8 vCPUs (AMD EPYC).", "LDA single points in our DFT code, with a search for lower electronic states (96 atoms): 54 s on 16 vCPUs (AMD EPYC).", "HSE06 single points in our DFT code, with a search for lower electronic states (96 atoms): 32 s on one H200.", "r²SCAN+rVV10 single points in our DFT code, with a search for lower electronic states and Berry phases (96 atoms): 301 s on 8 vCPUs (AMD EPYC).", "r²SCAN single points in our DFT code, with a search for lower electronic states and Berry phases (96 atoms): 245 s on 16 vCPUs (AMD EPYC).", "PBEsol single points in our DFT code, with a search for lower electronic states and Berry phases (96 atoms): 76 s on 16 vCPUs (AMD EPYC).", "LDA single points in our DFT code, with a search for lower electronic states and Berry phases (96 atoms): 69 s on 16 vCPUs (AMD EPYC)."]}